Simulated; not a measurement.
{"material": "amorphous Zr₀.₉Ta₀.₁O₂.₀₅ on AlGaAs₂", "family": "amorphous insulators on silicon, germanium and other cubic channels", "design": {"channel": "AlGaAs2", "host": "Zr", "guest": "Ta", "share": 0.1, "nitrogen": 0}, "what": "one periodic stack of amorphous Zr₀.₉Ta₀.₁O₂.₀₅ and AlGaAs₂(001), with two interfaces", "formula": "Al24Ga24Ta4Zr37As40O96", "method": "A stack is periodic, with two abrupt interfaces on AlGaAs₂(001), and has no native oxide, interlayer, hydrogen or fixed charge. Both of the channel's faces end in Al and Ga. The insulator has just enough extra anions to take the electrons of the faces' cut bonds. The channel is an unstrained, ordered cell of eight atoms, and not a random alloy. The insulator was melted and quenched between the faces by the learned potential PET-MAD, with every mass set to 25 u, under restraints that keep the channel whole, its back bonds free of anions, the anions apart and the film unpolarised. Then r²SCAN relaxed it for up to about eight steps at one k-point, with the channel's inner planes held, and lined up the two sides by the potentials at their atoms. The insulator's edges are medians over 6 cells of the glass alone, which PET-MAD quenched and r²SCAN relaxed. They are from PBE0 with 1/ε∞ of exact exchange, in one snapshot of PET-MAD's zero-point and 300 K vibrations. The channel's edges are HSE06's at r²SCAN's lattice, with the valence edge raised as spin–orbit coupling raises r²SCAN's. The code is our DFT code, but for the channel's lattice and spin–orbit shift and the glass's ε∞, which are VASP's.", "check_against_measurements": {"summary": "This method failed its check, against internal photoemission from one group on 12 channels and photoemission from seven groups on silicon. Between channels, a change in the insulator's conduction edge over the channel's valence edge was 0.68 eV off (root mean square), where 0.5 was allowed and predicting no change gives 0.70. A change of insulator was 0.69 eV off for electrons, against 0.64, and 0.87 for holes, against 0.92. Without silica, both were about twice as far off as predicting no change. Against internal photoemission, the conduction edges of insulators other than silica lay 0.5 eV too low on silicon, on average, and 0.5 eV too high on germanium. Barriers for holes were 0.7 eV too high on average, and Al₂O₃'s and HfO₂'s on silicon 0.9 to 2.3 eV too high. Nine of the alloy channels weren't compared, SiGe among them. The channel's gap, which the barrier for electrons subtracts, is unchecked, as are the density, the permittivity and the bonds.", "properties": {}}, "caveats": ["The potential feels no long-range field, and it sets where the ions near the interface end up, and so the interface's dipole. Melting eight pairs again in r²SCAN moved their mean barriers by up to 0.7 eV, and the standard errors leave that out.", "A stack has a gap if r²SCAN gives it over 0.3 eV at its one k-point. The others are averaged in, and the mean is unsound if they are the majority.", "By our own rule, a cell is partly crystallised if its cations' strongest Bragg peak is over half a perfect crystal's. Glassy ones have 0.15 to 0.4 of it, and some lie between.", "The hybrid's gaps of these glasses can miss those of real films by about 2 eV either way. Silica's is 9.9 eV against a measured 8.9 (Afanas'ev and Stesmans, 2000)."], "this_stack": {"electron_barrier_ev": 0.491, "hole_barrier_ev": 3.216, "r2scan_gap_at_one_k_point_ev": 1.66}, "mean_of_all_stacks": {"electron_barrier_ev": 0.723, "hole_barrier_ev": 2.984, "percent_with_a_gap": 100.0}, "partly_crystallised": false, "strongest_bragg_peak_of_the_cations": 0.437, "mean_atom_of_the_channel_faces": {"bonds_to_insulator_anions": 2.062, "bonds_to_insulator_cations": 0.0, "bonds_along_the_face": 0.0, "share_with_under_four_bonds": 0.0}, "largest_force_left_ev_angstrom": 0.05, "quench_ps": 13.8, "structure_from_learned_potential": {"lattice_angstrom": [[11.347, 0.0, 0.0], [0.0, 11.347, 0.0], [0.0, 0.0, 30.635]], "sites_fractional": [["Al", 0.9938, 0.9736, 0.4678], ["Ga", 0.2784, 0.2695, 0.4612], ["Al", 0.9974, 0.4863, 0.4824], ["Ga", 0.2136, 0.7036, 0.464], ["Al", 0.5118, 0.0091, 0.4648], ["Ga", 0.7248, 0.2037, 0.4664], ["Al", 0.4853, 0.4751, 0.4648], ["Ga", 0.7786, 0.774, 0.4591], ["As", 0.1208, 0.3763, 0.4212], ["As", 0.3813, 0.1228, 0.4164], ["As", 0.1217, 0.8615, 0.4184], ["As", 0.3715, 0.614, 0.4189], ["As", 0.6253, 0.3601, 0.4199], ["As", 0.8793, 0.1142, 0.4206], ["As", 0.6251, 0.8755, 0.4173], ["As", 0.8844, 0.6163, 0.4204], ["Al", 0.0008, 0.2495, 0.3735], ["Ga", 0.2481, 0.9957, 0.3726], ["Al", 0.9954, 0.7432, 0.3707], ["Ga", 0.2438, 0.4935, 0.3714], ["Al", 0.501, 0.2485, 0.3698], ["Ga", 0.7508, 0.9998, 0.3708], ["Al", 0.4967, 0.7464, 0.3724], ["Ga", 0.7509, 0.4985, 0.3739], ["As", 0.1246, 0.125, 0.3241], ["As", 0.3754, 0.375, 0.3241], ["As", 0.1246, 0.625, 0.3241], ["As", 0.3754, 0.875, 0.3241], ["As", 0.6246, 0.125, 0.3241], ["As", 0.8754, 0.375, 0.3241], ["As", 0.6246, 0.625, 0.3241], ["As", 0.8754, 0.875, 0.3241], ["Al", 0.0, 0.0, 0.2778], ["Ga", 0.25, 0.25, 0.2778], ["Al", 0.0, 0.5, 0.2778], ["Ga", 0.25, 0.75, 0.2778], ["Al", 0.5, 0.0, 0.2778], ["Ga", 0.75, 0.25, 0.2778], ["Al", 0.5, 0.5, 0.2778], ["Ga", 0.75, 0.75, 0.2778], ["As", 0.1246, 0.375, 0.2315], ["As", 0.3754, 0.125, 0.2315], ["As", 0.1246, 0.875, 0.2315], ["As", 0.3754, 0.625, 0.2315], ["As", 0.6246, 0.375, 0.2315], ["As", 0.8754, 0.125, 0.2315], ["As", 0.6246, 0.875, 0.2315], ["As", 0.8754, 0.625, 0.2315], ["Al", 0.0, 0.25, 0.1852], ["Ga", 0.25, 0.0, 0.1852], ["Al", 0.0, 0.75, 0.1852], ["Ga", 0.25, 0.5, 0.1852], ["Al", 0.5, 0.25, 0.1852], ["Ga", 0.75, 0.0, 0.1852], ["Al", 0.5, 0.75, 0.1852], ["Ga", 0.75, 0.5, 0.1852], ["As", 0.1246, 0.125, 0.1389], ["As", 0.3754, 0.375, 0.1389], ["As", 0.1246, 0.625, 0.1389], ["As", 0.3754, 0.875, 0.1389], ["As", 0.6246, 0.125, 0.1389], ["As", 0.8754, 0.375, 0.1389], ["As", 0.6246, 0.625, 0.1389], ["As", 0.8754, 0.875, 0.1389], ["Al", 0.9971, 0.0042, 0.0954], ["Ga", 0.2475, 0.2581, 0.0924], ["Al", 0.9972, 0.5036, 0.0902], ["Ga", 0.2511, 0.752, 0.0916], ["Al", 0.5028, 0.9981, 0.0895], ["Ga", 0.7453, 0.252, 0.0902], ["Al", 0.4994, 0.5005, 0.0906], ["Ga", 0.7517, 0.7487, 0.0891], ["As", 0.1292, 0.3862, 0.0448], ["As", 0.3787, 0.139, 0.0461], ["As", 0.1289, 0.8908, 0.0501], ["As", 0.3813, 0.6338, 0.0418], ["As", 0.6155, 0.3757, 0.0401], ["As", 0.8779, 0.125, 0.0486], ["As", 0.6226, 0.869, 0.0402], ["As", 0.8869, 0.6338, 0.0401], ["Al", 0.0108, 0.243, 0.0036], ["Ga", 0.2242, 0.0445, 0.0049], ["Al", 0.0123, 0.7916, 0.9955], ["Ga", 0.2735, 0.4988, 0.9954], ["Al", 0.4583, 0.2789, 0.9915], ["Ga", 0.7884, 0.9694, 0.0036], ["Al", 0.5161, 0.7283, 0.9878], ["Ga", 0.7291, 0.5265, 0.0005], ["Zr", 0.3586, 0.8661, 0.552], ["O", 0.8902, 0.3041, 0.8137], ["Zr", 0.4058, 0.0137, 0.7203], ["O", 0.031, 0.3563, 0.5137], ["O", 0.5903, 0.894, 0.8213], ["O", 0.5567, 0.0147, 0.6775], ["O", 0.9187, 0.9433, 0.7937], ["O", 0.0219, 0.7712, 0.5643], ["O", 0.2508, 0.9785, 0.5858], ["Zr", 0.3908, 0.6091, 0.7391], ["O", 0.1688, 0.3055, 0.7695], ["O", 0.0404, 0.5183, 0.7833], ["O", 0.0651, 0.3202, 0.9017], ["O", 0.8124, 0.6656, 0.5906], ["O", 0.6134, 0.0965, 0.4939], ["O", 0.8722, 0.6629, 0.681], ["O", 0.5591, 0.525, 0.8848], ["O", 0.9939, 0.1745, 0.5762], ["O", 0.4315, 0.7841, 0.9412], ["O", 0.6261, 0.739, 0.6644], ["O", 0.5428, 0.9821, 0.5842], ["Zr", 0.9869, 0.901, 0.8527], ["Zr", 0.0907, 0.3542, 0.6344], ["Zr", 0.675, 0.1492, 0.6941], ["O", 0.8168, 0.0556, 0.6805], ["Zr", 0.1614, 0.184, 0.7172], ["O", 0.3975, 0.5577, 0.6761], ["Zr", 0.859, 0.8219, 0.5565], ["O", 0.1407, 0.7732, 0.9601], ["O", 0.3339, 0.357, 0.9724], ["O", 0.7132, 0.2694, 0.8973], ["O", 0.9009, 0.8793, 0.9779], ["O", 0.9691, 0.7304, 0.8581], ["O", 0.3509, 0.1776, 0.7083], ["O", 0.1594, 0.8745, 0.8008], ["O", 0.4965, 0.2176, 0.9408], ["O", 0.2765, 0.2033, 0.5188], ["O", 0.5672, 0.1042, 0.7493], ["O", 0.0274, 0.0921, 0.748], ["O", 0.2352, 0.7262, 0.6128], ["O", 0.4223, 0.3869, 0.6237], ["O", 0.772, 0.2232, 0.5259], ["O", 0.4752, 0.1863, 0.8494], ["O", 0.5693, 0.3036, 0.6835], ["O", 0.3716, 0.9364, 0.8737], ["Zr", 0.3906, 0.3549, 0.691], ["Zr", 0.902, 0.1329, 0.7945], ["O", 0.4605, 0.7595, 0.5914], ["O", 0.7222, 0.0552, 0.9582], ["Zr", 0.8797, 0.3562, 0.9129], ["O", 0.7369, 0.1082, 0.8284], ["O", 0.0411, 0.5143, 0.5921], ["Ta", 0.2005, 0.4612, 0.7867], ["O", 0.3824, 0.3819, 0.491], ["O", 0.5772, 0.5436, 0.5008], ["Zr", 0.1919, 0.8743, 0.6485], ["Zr", 0.5682, 0.0686, 0.8122], ["O", 0.8464, 0.9588, 0.8849], ["Zr", 0.4087, 0.1028, 0.9054], ["O", 0.4234, 0.9345, 0.501], ["O", 0.0838, 0.0357, 0.5068], ["Zr", 0.0794, 0.1357, 0.9043], ["O", 0.2603, 0.748, 0.5212], ["Zr", 0.1549, 0.1169, 0.5554], ["O", 0.9723, 0.7367, 0.7657], ["O", 0.6235, 0.3689, 0.8117], ["O", 0.2143, 0.2774, 0.5927], ["O", 0.7273, 0.6615, 0.8309], ["Zr", 0.0323, 0.6208, 0.7206], ["Zr", 0.3331, 0.8421, 0.8158], ["O", 0.6866, 0.7731, 0.9099], ["Zr", 0.6108, 0.7348, 0.7906], ["O", 0.1987, 0.4642, 0.849], ["O", 0.619, 0.6241, 0.9712], ["Ta", 0.7154, 0.6435, 0.7039], ["O", 0.2146, 0.3446, 0.683], ["O", 0.5641, 0.5363, 0.5906], ["Zr", 0.8743, 0.5285, 0.6308], ["Zr", 0.5363, 0.8743, 0.6376], ["O", 0.9034, 0.1683, 0.9152], ["Zr", 0.6432, 0.1197, 0.5636], ["O", 0.5753, 0.5979, 0.7442], ["O", 0.8876, 0.8785, 0.4905], ["O", 0.2547, 0.1891, 0.8981], ["O", 0.7556, 0.431, 0.583], ["O", 0.7329, 0.7397, 0.5172], ["O", 0.3897, 0.3957, 0.876], ["Zr", 0.7062, 0.5708, 0.5411], ["Zr", 0.1375, 0.6405, 0.5615], ["O", 0.0154, 0.4874, 0.6763], ["Zr", 0.2353, 0.3729, 0.9081], ["O", 0.2658, 0.5409, 0.932], ["O", 0.0437, 0.9621, 0.6326], ["Zr", 0.357, 0.3374, 0.558], ["O", 0.3759, 0.883, 0.6683], ["O", 0.1042, 0.5994, 0.4954], ["O", 0.8096, 0.9816, 0.5837], ["O", 0.2964, 0.5139, 0.5682], ["O", 0.1253, 0.9463, 0.8984], ["O", 0.9286, 0.341, 0.9735], ["Zr", 0.368, 0.581, 0.8709], ["Ta", 0.7547, 0.0895, 0.9015], ["Zr", 0.7122, 0.6015, 0.8998], ["O", 0.9154, 0.3433, 0.6218], ["O", 0.022, 0.0985, 0.8437], ["O", 0.8137, 0.5382, 0.7552], ["O", 0.053, 0.1926, 0.6654], ["O", 0.856, 0.4931, 0.5124], ["O", 0.1026, 0.7856, 0.6973], ["Zr", 0.5467, 0.8479, 0.8895], ["O", 0.3682, 0.4284, 0.7506], ["Zr", 0.7692, 0.3744, 0.7774], ["O", 0.5835, 0.0248, 0.8916], ["Zr", 0.9191, 0.0808, 0.629], ["O", 0.4254, 0.7783, 0.7619], ["Zr", 0.0561, 0.9037, 0.7497], ["Zr", 0.8961, 0.3304, 0.5521], ["Zr", 0.5617, 0.3414, 0.8703], ["O", 0.3059, 0.9906, 0.9532], ["O", 0.3868, 0.9966, 0.7861], ["O", 0.206, 0.5871, 0.7368], ["O", 0.4747, 0.7223, 0.848], ["Zr", 0.612, 0.3711, 0.6208], ["O", 0.7816, 0.2257, 0.7428], ["O", 0.2096, 0.995, 0.711], ["O", 0.3331, 0.5893, 0.8057], ["Zr", 0.9048, 0.6187, 0.8157], ["O", 0.1069, 0.14, 0.9756], ["O", 0.2586, 0.7401, 0.8745], ["O", 0.8568, 0.5048, 0.8675], ["Ta", 0.2484, 0.8451, 0.9232], ["O", 0.7139, 0.4975, 0.6657], ["O", 0.5292, 0.2615, 0.567], ["O", 0.7233, 0.7735, 0.7448], ["O", 0.7, 0.1973, 0.6221], ["Zr", 0.4063, 0.59, 0.6109], ["O", 0.776, 0.4838, 0.9437]]}, "structure_after_r2scan": {"lattice_angstrom": [[11.347, 0.0, 0.0], [0.0, 11.347, 0.0], [0.0, 0.0, 30.635]], "sites_fractional": [["Al", 0.9909, 0.9774, 0.4684], ["Ga", 0.2745, 0.2722, 0.4614], ["Al", 0.9879, 0.4934, 0.4802], ["Ga", 0.2107, 0.7054, 0.4643], ["Al", 0.5118, 0.0117, 0.4648], ["Ga", 0.7242, 0.208, 0.4675], ["Al", 0.4824, 0.4771, 0.4646], ["Ga", 0.776, 0.777, 0.4599], ["As", 0.1201, 0.3794, 0.4209], ["As", 0.3788, 0.1255, 0.4173], ["As", 0.1218, 0.8648, 0.4197], ["As", 0.3687, 0.6167, 0.4192], ["As", 0.6244, 0.3615, 0.4206], ["As", 0.8775, 0.1176, 0.4213], ["As", 0.6245, 0.877, 0.4176], ["As", 0.8805, 0.6198, 0.4205], ["Al", 0.0014, 0.2503, 0.3733], ["Ga", 0.2486, 0.9966, 0.3725], ["Al", 0.9968, 0.7453, 0.3711], ["Ga", 0.2444, 0.4942, 0.371], ["Al", 0.5008, 0.2486, 0.3701], ["Ga", 0.7511, 0.0007, 0.3709], ["Al", 0.4964, 0.7471, 0.3725], ["Ga", 0.7496, 0.4984, 0.3736], ["As", 0.1246, 0.125, 0.3241], ["As", 0.3754, 0.375, 0.3241], ["As", 0.1246, 0.625, 0.3241], ["As", 0.3754, 0.875, 0.3241], ["As", 0.6246, 0.125, 0.3241], ["As", 0.8754, 0.375, 0.3241], ["As", 0.6246, 0.625, 0.3241], ["As", 0.8754, 0.875, 0.3241], ["Al", 0.0, 0.0, 0.2778], ["Ga", 0.25, 0.25, 0.2778], ["Al", 0.0, 0.5, 0.2778], ["Ga", 0.25, 0.75, 0.2778], ["Al", 0.5, 0.0, 0.2778], ["Ga", 0.75, 0.25, 0.2778], ["Al", 0.5, 0.5, 0.2778], ["Ga", 0.75, 0.75, 0.2778], ["As", 0.1246, 0.375, 0.2315], ["As", 0.3754, 0.125, 0.2315], ["As", 0.1246, 0.875, 0.2315], ["As", 0.3754, 0.625, 0.2315], ["As", 0.6246, 0.375, 0.2315], ["As", 0.8754, 0.125, 0.2315], ["As", 0.6246, 0.875, 0.2315], ["As", 0.8754, 0.625, 0.2315], ["Al", 0.0, 0.25, 0.1852], ["Ga", 0.25, 0.0, 0.1852], ["Al", 0.0, 0.75, 0.1852], ["Ga", 0.25, 0.5, 0.1852], ["Al", 0.5, 0.25, 0.1852], ["Ga", 0.75, 0.0, 0.1852], ["Al", 0.5, 0.75, 0.1852], ["Ga", 0.75, 0.5, 0.1852], ["As", 0.1246, 0.125, 0.1389], ["As", 0.3754, 0.375, 0.1389], ["As", 0.1246, 0.625, 0.1389], ["As", 0.3754, 0.875, 0.1389], ["As", 0.6246, 0.125, 0.1389], ["As", 0.8754, 0.375, 0.1389], ["As", 0.6246, 0.625, 0.1389], ["As", 0.8754, 0.875, 0.1389], ["Al", 0.996, 0.0051, 0.0955], ["Ga", 0.2466, 0.2586, 0.0921], ["Al", 0.9965, 0.5035, 0.0903], ["Ga", 0.2514, 0.7521, 0.0923], ["Al", 0.5017, 0.998, 0.0892], ["Ga", 0.744, 0.2525, 0.0906], ["Al", 0.5006, 0.4999, 0.0898], ["Ga", 0.7504, 0.7483, 0.0895], ["As", 0.123, 0.3834, 0.0432], ["As", 0.3766, 0.139, 0.0446], ["As", 0.1274, 0.889, 0.0507], ["As", 0.3788, 0.6329, 0.0417], ["As", 0.618, 0.3759, 0.0379], ["As", 0.8737, 0.1242, 0.0489], ["As", 0.6201, 0.8656, 0.0397], ["As", 0.8852, 0.6333, 0.0398], ["Al", 0.9995, 0.2423, 0.0019], ["Ga", 0.2159, 0.0444, 0.0061], ["Al", 0.0081, 0.7888, 0.9973], ["Ga", 0.2669, 0.4995, 0.9962], ["Al", 0.4552, 0.2835, 0.9916], ["Ga", 0.7866, 0.9671, 0.0044], ["Al", 0.5153, 0.7225, 0.9875], ["Ga", 0.7355, 0.5241, 0.9968], ["Zr", 0.3576, 0.867, 0.5515], ["O", 0.8894, 0.285, 0.8273], ["Zr", 0.3996, 0.0196, 0.7208], ["O", 0.0173, 0.3588, 0.5087], ["O", 0.5741, 0.9003, 0.8221], ["O", 0.5555, 0.0196, 0.6798], ["O", 0.9132, 0.9408, 0.7951], ["O", 0.0183, 0.7714, 0.5656], ["O", 0.2498, 0.9793, 0.5854], ["Zr", 0.3816, 0.6083, 0.7409], ["O", 0.1563, 0.3096, 0.7697], ["O", 0.026, 0.5222, 0.7802], ["O", 0.0596, 0.317, 0.902], ["O", 0.8079, 0.6712, 0.5915], ["O", 0.6131, 0.0995, 0.4943], ["O", 0.862, 0.6563, 0.6841], ["O", 0.549, 0.5222, 0.8861], ["O", 0.9956, 0.1938, 0.5795], ["O", 0.4264, 0.7804, 0.9417], ["O", 0.6171, 0.7399, 0.6675], ["O", 0.5444, 0.9847, 0.5856], ["Zr", 0.9818, 0.8972, 0.8545], ["Zr", 0.0823, 0.3531, 0.6335], ["Zr", 0.6703, 0.1591, 0.6991], ["O", 0.8138, 0.0711, 0.6826], ["Zr", 0.1533, 0.1876, 0.7183], ["O", 0.3913, 0.5621, 0.6774], ["Zr", 0.8566, 0.8268, 0.5573], ["O", 0.1359, 0.7659, 0.9615], ["O", 0.3297, 0.36, 0.9726], ["O", 0.7071, 0.2668, 0.899], ["O", 0.9006, 0.8795, 0.9785], ["O", 0.9556, 0.7251, 0.8572], ["O", 0.3435, 0.1823, 0.7092], ["O", 0.1533, 0.8745, 0.8012], ["O", 0.4926, 0.229, 0.9391], ["O", 0.2695, 0.2066, 0.5192], ["O", 0.5597, 0.1099, 0.7513], ["O", 0.0208, 0.0944, 0.7499], ["O", 0.2277, 0.7275, 0.6136], ["O", 0.4172, 0.3913, 0.6246], ["O", 0.771, 0.2301, 0.5272], ["O", 0.4597, 0.1839, 0.8531], ["O", 0.563, 0.3048, 0.6835], ["O", 0.3636, 0.9386, 0.8755], ["Zr", 0.3827, 0.3573, 0.6909], ["Zr", 0.8933, 0.1279, 0.7971], ["O", 0.4559, 0.7638, 0.5934], ["O", 0.7186, 0.0543, 0.9596], ["Zr", 0.8753, 0.3511, 0.9079], ["O", 0.7266, 0.1008, 0.8311], ["O", 0.0254, 0.5055, 0.5856], ["Ta", 0.1859, 0.4648, 0.7877], ["O", 0.3788, 0.3849, 0.4915], ["O", 0.574, 0.549, 0.4998], ["Zr", 0.1874, 0.8809, 0.6466], ["Zr", 0.5568, 0.0766, 0.8143], ["O", 0.8405, 0.9548, 0.8857], ["Zr", 0.4005, 0.0999, 0.9098], ["O", 0.4239, 0.936, 0.5011], ["O", 0.0743, 0.04, 0.5097], ["Zr", 0.0754, 0.1321, 0.905], ["O", 0.2577, 0.7475, 0.5221], ["Zr", 0.1511, 0.1197, 0.5571], ["O", 0.9652, 0.7411, 0.7629], ["O", 0.6109, 0.3495, 0.817], ["O", 0.2134, 0.2775, 0.5937], ["O", 0.7148, 0.6767, 0.8319], ["Zr", 0.0332, 0.6295, 0.7175], ["Zr", 0.3256, 0.848, 0.8171], ["O", 0.6765, 0.774, 0.9112], ["Zr", 0.5982, 0.7436, 0.7905], ["O", 0.18, 0.4631, 0.8491], ["O", 0.6171, 0.6174, 0.9694], ["Ta", 0.7032, 0.638, 0.7056], ["O", 0.2074, 0.3463, 0.6823], ["O", 0.5552, 0.539, 0.5896], ["Zr", 0.8678, 0.533, 0.631], ["Zr", 0.5333, 0.8797, 0.6392], ["O", 0.8991, 0.1641, 0.9135], ["Zr", 0.6407, 0.1243, 0.564], ["O", 0.5646, 0.6009, 0.7462], ["O", 0.8865, 0.8794, 0.491], ["O", 0.2498, 0.1898, 0.9016], ["O", 0.7501, 0.4378, 0.5832], ["O", 0.7284, 0.7457, 0.5182], ["O", 0.3756, 0.3979, 0.874], ["Zr", 0.6997, 0.5767, 0.541], ["Zr", 0.1311, 0.6386, 0.5611], ["O", 0.0247, 0.5048, 0.6698], ["Zr", 0.2271, 0.3742, 0.9086], ["O", 0.2612, 0.5426, 0.9316], ["O", 0.0417, 0.976, 0.6307], ["Zr", 0.3527, 0.3409, 0.5583], ["O", 0.3698, 0.8937, 0.6677], ["O", 0.0992, 0.6021, 0.4951], ["O", 0.8098, 0.9886, 0.5844], ["O", 0.2881, 0.516, 0.5699], ["O", 0.1188, 0.9409, 0.9009], ["O", 0.9136, 0.3341, 0.9703], ["Zr", 0.3606, 0.5832, 0.8719], ["Ta", 0.7494, 0.0871, 0.9027], ["Zr", 0.7015, 0.6042, 0.8977], ["O", 0.9037, 0.3494, 0.6263], ["O", 0.023, 0.0867, 0.8449], ["O", 0.7907, 0.531, 0.7588], ["O", 0.0443, 0.1976, 0.6673], ["O", 0.8485, 0.5015, 0.5122], ["O", 0.0957, 0.794, 0.6958], ["Zr", 0.5381, 0.8493, 0.8904], ["O", 0.3557, 0.4296, 0.7506], ["Zr", 0.7683, 0.3771, 0.7935], ["O", 0.5749, 0.0251, 0.8949], ["Zr", 0.9116, 0.092, 0.6295], ["O", 0.4151, 0.7796, 0.7635], ["Zr", 0.0519, 0.909, 0.75], ["Zr", 0.8939, 0.3426, 0.5521], ["Zr", 0.5462, 0.3365, 0.8765], ["O", 0.3001, 0.9871, 0.955], ["O", 0.3777, 0.0015, 0.7864], ["O", 0.1991, 0.5932, 0.7379], ["O", 0.4664, 0.7236, 0.8486], ["Zr", 0.6073, 0.3733, 0.6208], ["O", 0.7774, 0.2325, 0.7519], ["O", 0.2025, 0.0002, 0.7118], ["O", 0.3222, 0.5867, 0.8072], ["Zr", 0.8865, 0.6307, 0.81], ["O", 0.0978, 0.1366, 0.9758], ["O", 0.2511, 0.7421, 0.8748], ["O", 0.825, 0.4912, 0.8537], ["Ta", 0.2417, 0.8408, 0.9252], ["O", 0.7022, 0.5001, 0.6651], ["O", 0.5237, 0.2647, 0.5675], ["O", 0.7194, 0.7697, 0.7467], ["O", 0.6968, 0.203, 0.6217], ["Zr", 0.4001, 0.5939, 0.6122], ["O", 0.7918, 0.4983, 0.9382]]}, "definitions": "The barrier for holes is the channel's valence edge less the insulator's, and that for electrons is the insulator's conduction edge less the channel's. By our own rule, the glass's valence edge passes over one filled level for every 20 anions, which in oxides usually puts it 0.2 to 0.7 eV under the highest, and with nitrogen can put it further. Its conduction edge passes over up to as many empty levels that are spread over fewer than ten atoms.", "run_times": ["r²SCAN and HSE06 on the channel's crystal in our DFT code (8 atoms): 41 s on 16 vCPUs (AMD EPYC).", "melt, quench and vibrations of the glass with PET-MAD, 6 runs (107 atoms): 2,308 to 2,404 s each on 4 vCPUs (AMD EPYC).", "r²SCAN relaxation of the glass in our DFT code, 6 runs (107 atoms): 113 to 614 s each on 16 vCPUs (AMD EPYC, Intel Xeon).", "levels of the glass in our DFT code, once with HSE06 and twice with dielectric-dependent PBE0, 6 runs (107 atoms): 336 to 632 s each on 16 vCPUs (AMD EPYC, Intel Xeon).", "melt and quench of the insulator on the channel with PET-MAD, 10 runs (225 atoms): 626 to 1,430 s each on 16 vCPUs (AMD EPYC, Intel Xeon).", "r²SCAN relaxation of the stack in our DFT code, 10 runs (225 atoms): 174 to 459 s each on 16 vCPUs (AMD EPYC, Intel Xeon)."]}